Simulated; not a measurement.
{"formula": "BP", "space_group": "F-43m", "property": "point defect", "of": {"defect": "Be on B's site"}, "method": {"name": "DD-RSH-CAM supercell at one k-point, with the atoms relaxed from where r²SCAN left them after a search in PBEsol, and corrected for its size, with r²SCAN's changes of energy in a larger supercell of 128 atoms", "program": "VASP 6.6.1, with our DFT code for the band gap and the permittivities, and pydefect 0.10.1 for the correction", "known_error": "Four deep acceptors' levels were 0.4 to 1.2 eV deeper than measured; those tests had no larger supercell and no relaxation in the hybrid."}, "notes": ["Charges from +1 to −1 were calculated, in a supercell of 54 atoms whose images lie 9.6 Å apart. There, at one mean-value k-point, away from Γ, VASP relaxed six defect structures with PBEsol, and then, with r²SCAN, the best at each charge that the defect held. A relaxation stops, often at its first step in the second functional, once it is predicted to gain under 4 meV more in the first or 8 meV in the second, and that gain is counted. One that runs out of steps may have up to 50 meV left. The size correction (after Kumagai and Oba) uses a static permittivity of 8.8.", "The remaining notes are on the crystal's structure and ground state.", "The gap in r²SCAN is typically 20 to 30% too narrow, by our tests."], "caution": "Some of these results are doubtful; see the notes after them.", "structure": {"cell": {"a": 4.537}, "sites": [["B", "4a", 0, 0, 0], ["P", "4c", 0.25, 0.25, 0.25]], "relaxed_in": "r²SCAN", "starting_structure": "a measured one from the Crystallography Open Database"}, "values": {}, "ground_state": {"method": "r²SCAN", "program": "our DFT code", "energy_above_hull_meV_per_atom": 0, "magnetic_order": "none"}, "notes_on_the_results": {"notes": ["VASP then relaxed the perfect cell and three of the defect's structures in DD-RSH-CAM, on the same lattice. The perfect cell's atoms hardly moved. The valence-band top is the perfect cell's highest level, moved by r²SCAN's step from its k-point to the true top, and the gap of 2.0 eV is DD-RSH-CAM's by our DFT code. DD-RSH-CAM's share of exact exchange falls from 100% at short range to 11% at long range, which is the inverse of the crystal's electronic permittivity, and is half way between at 0.3 Å.", "With r²SCAN, VASP also relaxed the states that are stable or nearly so in a larger supercell, of 128 atoms whose images lie 12.8 Å apart, and corrected them likewise. That changed their energies by −0.10 eV at +1, −0.05 eV at 0 and −0.06 eV at −1. DD-RSH-CAM wasn't run in that cell, and its energies at those charges are given the same changes.", "Its levels in DD-RSH-CAM aren't settled, since at a charge of +1 and 0 a carrier has a wide orbital, which in so small a cell gains up to 0.2 eV too much by exchange with itself.", "Counting from the valence-band top, the study from r²SCAN's energies, in HSE06's gap of 2.0 eV, has (0/−1) at 0.21 eV. That puts (0/−1) 1.76 eV below HSE06's conduction-band bottom.", "These further numbers aren't settled. By DD-RSH-CAM's own states, at +1, 0 and −1, (+1/0) lies 0.19 eV above the valence-band top, and (0/−1) lies 0.45 eV above the valence-band top. The energy of so spread a hole depends on the cell. At its one k-point, the perfect crystal's highest filled level lies 0.30 eV below the valence-band top, and the hole gains up to 0.25 eV by exchange with itself."]}, "run_times": {"this_property": ["Our DFT code, r²SCAN DFPT permittivity and Born charges with their ground state (2 atoms, 7×7×7 k-mesh, 7×7×7 k-mesh for the density and further k-points of its own for the field's response): 9 s on 4 vCPUs (AMD EPYC).", "Our DFT code, RPA@r²SCAN dielectric matrix at one q-point with its ground state (2 atoms, 16 k-points, 210 empty bands, 150 eV screening cutoff): 2 s on 4 vCPUs (AMD EPYC).", "Our DFT code, DD-RSH-CAM single point (2 atoms, 9×9×9 k-mesh): 4 s on 16 vCPUs (AMD EPYC).", "Our DFT code, DD-RSH-CAM's screened stand-in single point with band energies (2 atoms, 9×9×9 k-mesh, bands at 3 k-points): 12 s on 16 vCPUs (AMD EPYC).", "Our DFT code, r²SCAN single point (2 atoms, 7×7×7 k-mesh): 2 s on 4 vCPUs (AMD EPYC).", "Our DFT code, HSE06 single point with band energies (2 atoms, 9×9×9 k-mesh, bands at 3 k-points): 10 s on 16 vCPUs (AMD EPYC).", "Our DFT code, r²SCAN single point with band energies (2 atoms, 9×9×9 k-mesh, bands at 4 k-points): 2 s on 4 vCPUs (AMD EPYC).", "Our DFT code, r²SCAN DFPT Γ-point phonons, permittivity and Born charges with their ground state (2 atoms, 7×7×7 k-mesh, 7×7×7 k-mesh for the density and further k-points of its own for the field's response): 4 s on 4 vCPUs (AMD EPYC).", "pydefect, finite-size charge corrections, 10 runs: 2 s each on 4 vCPUs, summing to 20 s.", "Its runs, timed or not, include those on the perfect crystal, and the semilocal search for the defect's structures."]}}